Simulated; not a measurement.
{"formula": "MnO(OH)", "space_group": "Pnma", "property": "effective masses", "method": {"name": "r²SCAN+U without spin–orbit coupling or phonons, as the bare bands' conductivity masses, averaged over each edge's carriers at 300 K", "program": "The DFT code and BoltzTraP2 26.3.1"}, "notes": ["A carrier's mass is the harmonic mean over directions.", "The distance to the next band is the least at one k-point, among the states within 0.1 eV of the edge.", "The masses are averaged over magnetic domains.", "The moments are held in their order, which a real crystal may have lost at 300 K. Another order, even of nearly the same energy, can halve or double a heavy mass.", "These masses can depend strongly on the U, and with the same U two codes differed by a quarter in one of our tests. Real carriers in such a crystal may hop as small polarons, which are left out.", "The remaining notes are on the crystal's structure and ground state.", "In our tests on oxides, the gap in r²SCAN with a U missed measured ones by 0.5 eV on average, and was about as often too wide as too narrow.", "r²SCAN+U can choose the wrong magnetic order, or give one to a crystal that really has none."], "caution": "Some of these results are doubtful; see the notes after them.", "structure": {"cell": {"a": 10.763, "b": 2.882, "c": 4.565}, "sites": [["Mn", "4c", 0.1408, 0.25, 0.0531], ["O", "4c", 0.3132, 0.25, 0.8022], ["O", "4c", 0.4284, 0.25, 0.3075], ["H", "4c", 0.3934, 0.25, 0.1034]], "relaxed_in": "r²SCAN+U (U = 1.7 eV on Mn)", "starting_structure": "a measured one from the Crystallography Open Database"}, "values": {"electron_mass_mₑ": 2.4, "electron_masses_by_direction_mₑ": {"along b": 0.97, "along c": 6.5, "along a": 11}, "electron_density_of_states_mass_mₑ": 5.2, "effective_density_of_conduction_states_at_300_K_per_cm3": 2.9e+20, "distance_to_the_next_conduction_band_of_its_spin_eV": 0.0, "hole_mass_mₑ": 4.5, "hole_masses_by_direction_mₑ": {"along b": 3.1, "along a": 5.3, "along c": 6.3}, "hole_density_of_states_mass_mₑ": 5.3, "effective_density_of_valence_states_at_300_K_per_cm3": 3e+20, "distance_to_the_next_valence_band_of_its_spin_eV": 0.0}, "ground_state": {"method": "r²SCAN+U", "program": "dft", "energy_above_hull_meV_per_atom": 0, "magnetic_order": "antiferromagnetic"}, "notes_on_the_results": {"notes": ["The gap of these bands, 1.72 eV, is well under HSE06's, 3.16, but HSE06 can overstate the gaps of such compounds, so either may be the nearer.", "The magnetic cell is twice as large as the crystal's primitive cell. That folds the bands, so the next band can be the same one, brought from another wavevector.", "The remaining notes are on the crystal's structure and ground state.", "In its magnetic order, a distortion strains the crystal by up to 0.4%, which is averaged out in the structure that is given."], "on_the_method": {"known_error": "We have no test on magnets or on bands as narrow as its holes', whose masses depend strongly on the functional and the U, and whose real carriers often hop as small polarons."}}, "run_times": {"this_property": ["r²SCAN+U single point with band energies, 6 runs (32 atoms, 144 k-points, spin-polarised): from 17 s (bands at 1 k-point) to 91 s (bands at 320 k-points) on 16 vCPUs (AMD EPYC), summing to 5.6 min.", "BoltzTraP2, band interpolation and Boltzmann transport (32 atoms, 16 bands, 573 irreducible k-points): 10 s on 4 vCPUs (AMD EPYC).", "Together these used 90 vCPU-minutes."]}}